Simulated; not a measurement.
{"formula": "Ba12As5N2", "space_group": "C2/m", "property": "magnetic ground state among collinear orders", "method": {"name": "r²SCAN+rVV10", "program": "dft", "known_error": "On insulators without a U in our tests, it told rightly whether a magnet has a net moment or is an antiferromagnet in 124 of 135, missed measured ordered moments by 0.4 μB on average, and gave an order to 9 of 22 that really have none. Its competing phases and elements may have used any of our builds. Put on one zero, their energies agreed within 0.13 meV per atom in nine of ten, but about one magnetic run in fifty ended in another state."}, "notes": ["The moments are spins alone, and a site's is that within a sphere whose radius is about 0.4 of its atom's shortest bond.", "A label such as Ba1 counts that element's sites, in the structure's order."], "caution": "Some of these results are doubtful; see the notes after them.", "structure": {"cell": {"a": 17.888, "b": 8.247, "c": 10.308, "beta": 106.43}, "sites": [["Ba", "4i", 0.0068, 0, 0.3244], ["Ba", "4i", 0.4983, 0, 0.3144], ["Ba", "8j", 0.1481, 0.2539, 0.0709], ["Ba", "8j", 0.1637, 0.2563, 0.5858], ["As", "2a", 0, 0, 0], ["As", "4i", 0.3044, 0, 0.1509], ["As", "4i", 0.3147, 0, 0.659], ["N", "4h", 0, 0.2468, 0.5]], "relaxed_in": "r²SCAN+rVV10", "starting_structure": "a calculated one from the Alexandria database"}, "values": {"magnetic_order": "antiferromagnetic", "kind_of_order_is_decided_in_this_method": true, "net_moment_μB_per_formula_unit": 0.0, "site_moments_μB": {"Ba1": [0.05, -0.05], "Ba2": [0.02, -0.02], "Ba3": [0.03, -0.03, 0.02, -0.02, 0.01, -0.01], "Ba4": [0.02, -0.02], "As1": [0.03, -0.03], "As2": [0.01, -0.01], "As3": [0.01, -0.01], "N": [0.01, -0.01, 0.0]}, "list_of_orders": [{"order": "the ground state's order (spins opposed in none of the Ba1–Ba1 pairs at 3.68 Å, none of the Ba1–Ba3 pairs at 4.62 Å, none at 4.72 Å, none of the Ba1–Ba1 pairs at 6.63 Å and all of the As1–Ba3 pairs at 6.66 Å)", "energy_meV_per_magnetic_atom": -4.8}, {"order": "spins opposed in none of the Ba1–Ba1 pairs at 3.68 Å and all at 6.63 Å", "energy_meV_per_magnetic_atom": -1.7}, {"order": "spins opposed in all of the Ba1–Ba1 pairs at 3.68 Å, none of the Ba1–Ba3 pairs at 4.62 Å, none at 4.72 Å, none of the Ba1–Ba1 pairs at 6.63 Å and all of the As1–Ba3 pairs at 6.66 Å", "energy_meV_per_magnetic_atom": -0.2}, {"order": "parallel spins", "energy_meV_per_magnetic_atom": 0}]}, "ground_state": {"method": "r²SCAN+rVV10", "program": "dft", "energy_above_hull_meV_per_atom": 67}, "notes_on_the_results": {"notes": ["By their coarse meshes of k-points, the list's energies can be several meV off.", "Spins are parallel out to 6.62 Å, and opposed in all of the As1–Ba3 pairs at 6.66 Å and in none at 6.85 Å. Each spin is spread over several atoms or lies between them. The spin density's absolute value adds up to 2.62 μB per formula unit, and the moments within atomic spheres, without their signs, to 0.37. The state that counts as parallel spins has a net moment of 1.00 μB per formula unit, though part of that state's own spin density is opposed, so that its absolute value adds up to 2.59.", "This is the lowest state found from 17 collinear starts. The list's distances and energies, per magnetic atom, are from rougher runs with fewer k-points, on the structure relaxed from parallel spins. With the two compared states relaxed and with the full k-points, this state lies 3.3 meV per magnetic atom below parallel spins. Most of the moment lies outside the spheres of the atoms that count as magnetic, so these energies aren't couplings between those atoms' spins. The list leaves out the starts that lost their opposed spins, or that were compared only on other k-points, and some higher states. On the structure relaxed from parallel spins, this order lies 3.1 meV per magnetic atom below them with the full k-points, and 3.2 below them with a finer mesh. The atoms that count as magnetic here are 1/4 of the Ba and 1/5 of the As."]}}